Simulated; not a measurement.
{"material": "amorphous SiO₂/largely crystalline HfO₂ with an oxide layer of 50% La and 50% Tm", "family": "dipole layers between amorphous silica and largely crystalline hafnia", "design": {"dopant": "La", "codopant": "Tm", "share": 50}, "added_cations_1e14_per_cm2": {"La": 3.63, "Tm": 3.63}, "method": "Learned potentials made this structure. NEP89 quenched the two films, and PET-MAD relaxed them, and then, with every mass set to 25 u, melted the middle of the stack at 5000 K, held it at 3200 K for 4.5 ps, cooled it to 1400 K in 9 ps and then to 100 K, and relaxed it. r²SCAN in our DFT code at 500 eV (PAW, Γ point, dipole correction) then relaxed it for up to 12 steps, towards 0.12 eV/Å. Atoms tagged 0 stayed where the potentials put them, and those tagged 2 moved as one body. The undoped stacks' and crystalline oxides' values were calculated beforehand in our DFT code, with the same PAW files. A threshold shift is the vacuum step of a blank, which is the same stack with a layer of HfO₂, less this stack's. The learned potential is poor for open 4f shells, so it melted Lu in place of Tm, and only the DFT relaxation tells the two apart. There Tm is trivalent, with its 4f electrons held in the core, so their levels are left out of the gap.", "check_against_measurements": "This method missed its check: for six elements, differences between mean shifts were 0.32 V off, where 0.25 was allowed and predicting no change gives 0.44. That supports a large change's direction, and not its size. The other quantities are unchecked. No measured shift was compared for Tm.", "limits": "There is no silicon channel, gate metal or fixed charge, and the layer was put at the interface by hand. The potentials have no explicit long-range electrostatics. PET-MAD's energies favour large dipoles more than r²SCAN's do, so it probably exaggerates differences between layers. The slab's free faces can set its gap. The melt's height is fixed by an assumed volume for each oxide, which the added thickness mostly repeats.", "note": "This is one small glass. Its step scatters from glass to glass by 0.6 to 1.2 V, depending on the layer, so only the mean of many is a prediction. A state's shares are as our DFT code divides it among the atoms, and another division would give other shares.", "caution": "Some of these results are doubtful; see the notes after them.", "zero_of_the_shifts": "The blank only adds HfO₂ to HfO₂, which should shift nothing, yet its vacuum step lies 0.26 ± 0.05 V from that of the stack with no layer, for an unknown cause. So the zero of these shifts is unsure by about that much, and those from the blank were mostly more negative than the measured ones.", "threshold_shift_of_all_cells_V": {"mean": -0.441, "standard_error": 0.075, "cells": 128, "mean_from_the_stack_with_no_layer": -0.177}, "r2SCAN": {"vacuum_step_hafnia_less_silica_eV": -2.038, "slab_gap_eV": 3.937, "highest_filled_state_shares": {"O": 0.96, "Si": 0.02, "Hf": 0.0, "Tm": 0.01, "La": 0.01}, "lowest_empty_state_shares": {"O": 0.32, "Si": 0.01, "Hf": 0.2, "Tm": 0.02, "La": 0.46}, "threshold_shift_V": 0.133, "largest_force_left_eV_per_angstrom": 0.114, "dopants": {"La": {"effective_coordination_number": 4.63, "oxygen_bond_angstrom": 2.402, "share_of_its_oxygens_on_Si": 0.5, "share_of_its_oxygens_on_Hf": 0.5}, "Tm": {"effective_coordination_number": 4.73, "oxygen_bond_angstrom": 2.196, "share_of_its_oxygens_on_Si": 0.58, "share_of_its_oxygens_on_Hf": 0.47}}, "Si_O_Si_bridges": 38, "oxygens_on_one_Si": 20, "O_O_bonds": 0}, "structure_from_the_learned_potentials": {"cell_angstrom": [10.5, 10.5, 30.0], "elements": "O O O O O Si O Si O O O O Si O Si O Si O Si O O O O Si O Si Si Si O Si O O O Si O Si Si O Si Si O O Si O O Si O Si O O O O O O O Si Si O O O O Si O O O O O O Si O O Si O Hf O O O O Hf Hf O O Hf O O Hf O O Hf O Hf O O O O O Hf O Hf O O O O O O O Hf O O O Hf Hf Hf O O Hf O Hf Hf O O O Hf Hf Hf O O O O O O Hf Hf Hf O O Hf O O O O O O Hf O Tm Tm O O O La O O O Tm O O La Tm O La La O O", "tags": "00010111010101100110000000010110111000000010110111001100010111111011110112222121121122112121222212112222122121122112121222111122211211121111121211111111111111111111", "positions_angstrom": [[1.98, 3.914, 8.219], [7.871, 2.614, 8.337], [5.545, 5.747, 6.841], [4.78, 7.85, 10.378], [4.013, 0.08, 6.261], [10.468, 1.354, 11.593], [6.171, 5.348, 10.682], [0.288, 4.549, 11.931], [9.98, 6.447, 5.46], [7.319, 3.276, 15.771], [4.756, 4.007, 8.609], [2.465, 1.245, 16.588], [0.583, 4.335, 8.949], [6.945, 9.372, 10.436], [3.771, 8.436, 11.503], [0.914, 9.46, 9.199], [7.845, 2.907, 6.722], [0.106, 2.931, 12.077], [2.057, 10.478, 9.812], [8.814, 4.104, 6.201], [8.344, 1.584, 5.887], [6.611, 7.559, 8.518], [1.002, 4.284, 5.806], [5.262, 9.753, 6.877], [1.362, 9.98, 6.685], [8.335, 0.04, 6.409], [10.143, 5.045, 6.3], [8.052, 4.652, 16.194], [5.351, 8.254, 6.254], [3.437, 4.656, 16.834], [0.651, 4.993, 10.405], [2.798, 0.661, 8.513], [9.525, 5.347, 12.51], [7.545, 7.467, 14.978], [5.163, 0.834, 17.056], [9.176, 7.733, 6.098], [5.084, 4.227, 7.039], [10.095, 8.07, 7.395], [2.203, 3.553, 6.631], [0.196, 9.522, 7.75], [6.27, 3.27, 6.471], [4.989, 9.603, 8.464], [4.021, 1.744, 16.29], [9.394, 0.018, 7.664], [9.191, 1.139, 10.494], [4.957, 4.405, 10.183], [2.123, 1.965, 6.326], [3.056, 5.704, 12.162], [10.009, 0.405, 12.78], [4.302, 3.294, 16.734], [6.756, 10.362, 6.748], [8.835, 9.25, 5.48], [2.662, 7.242, 11.768], [7.42, 7.579, 13.344], [10.26, 2.956, 9.122], [2.582, 0.539, 6.914], [6.294, 7.138, 6.971], [3.028, 9.702, 10.818], [7.734, 7.048, 6.29], [2.029, 4.375, 16.062], [7.978, 3.297, 10.788], [6.653, 2.848, 11.647], [6.696, 3.772, 13.022], [1.627, 5.052, 12.779], [1.322, 1.069, 10.753], [10.331, 5.324, 7.902], [5.293, 2.919, 10.818], [3.541, 4.879, 10.851], [8.806, 2.468, 9.631], [4.105, 5.729, 13.375], [3.7, 4.014, 6.223], [5.878, 8.65, 9.49], [7.086, 2.264, 18.957], [1.834, 7.345, 23.013], [5.332, 0.662, 24.54], [0.084, 0.976, 22.714], [5.331, 3.47, 24.478], [0.033, 5.073, 18.854], [8.835, 2.095, 23.008], [5.343, 1.015, 19.117], [3.466, 7.626, 18.793], [1.832, 0.663, 24.536], [3.61, 3.762, 20.36], [4.505, 1.733, 14.738], [5.336, 8.723, 24.487], [5.335, 7.346, 23.017], [5.322, 7.604, 20.808], [1.881, 10.148, 20.842], [3.585, 10.011, 24.112], [1.837, 7.598, 20.819], [0.086, 10.013, 24.11], [1.871, 4.857, 20.615], [3.584, 0.977, 22.72], [8.835, 5.91, 24.538], [5.33, 5.909, 24.54], [7.088, 8.754, 22.535], [1.93, 1.013, 19.37], [0.084, 6.229, 22.718], [8.798, 1.076, 19.041], [7.272, 0.407, 14.697], [1.833, 5.909, 24.534], [3.584, 6.23, 22.718], [1.83, 3.47, 24.473], [7.084, 6.23, 22.725], [3.5, 10.238, 18.855], [3.578, 3.499, 22.523], [0.082, 4.759, 24.103], [0.554, 10.181, 18.657], [0.084, 8.75, 22.532], [8.637, 4.868, 20.494], [0.082, 3.72, 20.385], [3.58, 4.759, 24.104], [5.333, 2.095, 23.011], [8.906, 2.354, 20.805], [7.132, 7.509, 18.827], [7.085, 10.012, 24.116], [5.339, 2.374, 20.897], [1.833, 2.094, 23.004], [7.077, 8.864, 20.362], [1.837, 8.721, 24.482], [8.833, 3.471, 24.477], [0.079, 3.5, 22.52], [6.404, 2.127, 14.401], [1.677, 6.332, 19.122], [0.14, 9.018, 20.423], [8.9, 10.097, 20.426], [7.082, 3.504, 22.525], [7.084, 0.98, 22.727], [8.836, 8.722, 24.49], [0.181, 2.311, 18.805], [5.383, 10.11, 20.565], [7.082, 4.76, 24.109], [7.036, 3.605, 20.453], [3.642, 8.885, 20.441], [8.754, 7.578, 20.89], [8.839, 0.664, 24.538], [8.845, 6.336, 19.146], [1.768, 2.382, 20.88], [5.436, 4.786, 19.96], [4.556, 8.764, 12.86], [1.447, 6.865, 17.158], [3.593, 8.753, 22.53], [7.584, 5.824, 15.117], [8.835, 7.349, 23.018], [7.103, 10.234, 18.664], [7.512, 9.909, 16.492], [7.44, 5.659, 12.331], [6.714, 1.426, 12.402], [7.744, 5.2, 17.708], [6.21, 8.13, 15.675], [7.871, 9.917, 12.398], [10.443, 7.6, 19.02], [4.391, 5.937, 16.502], [3.204, 4.916, 18.488], [5.266, 6.407, 18.531], [8.77, 8.273, 15.656], [3.607, 2.245, 19.075], [2.268, 9.019, 17.022], [4.424, 7.462, 14.502], [9.671, 4.456, 15.965], [0.853, 6.186, 15.133], [0.258, 2.447, 16.395], [9.059, 0.921, 17.052], [2.486, 8.019, 15.059]]}, "structure_after_r2SCAN": {"cell_angstrom": [10.5, 10.5, 30.0], "elements": "O O O O O Si O Si O O O O Si O Si O Si O Si O O O O Si O Si Si Si O Si O O O Si O Si Si O Si Si O O Si O O Si O Si O O O O O O O Si Si O O O O Si O O O O O O Si O O Si O Hf O O O O Hf Hf O O Hf O O Hf O O Hf O Hf O O O O O Hf O Hf O O O O O O O Hf O O O Hf Hf Hf O O Hf O Hf Hf O O O Hf Hf Hf O O O O O O Hf Hf Hf O O Hf O O O O O O Hf O Tm Tm O O O La O O O Tm O O La Tm O La La O O", "tags": "00010111010101100110000000010110111000000010110111001100010111111011110112222121121122112121222212112222122121122112121222111122211211121111121211111111111111111111", "positions_angstrom": [[1.98, 3.914, 8.219], [7.871, 2.614, 8.337], [5.545, 5.747, 6.841], [4.81, 7.828, 10.377], [4.013, 0.08, 6.261], [10.505, 1.316, 11.572], [6.15, 5.24, 10.713], [0.323, 4.492, 11.925], [9.98, 6.447, 5.46], [7.236, 3.052, 15.64], [4.756, 4.007, 8.609], [2.407, 0.989, 16.455], [0.583, 4.335, 8.949], [6.975, 9.376, 10.376], [3.764, 8.371, 11.486], [0.914, 9.46, 9.199], [7.845, 2.907, 6.722], [0.11, 2.888, 12.068], [2.075, 10.457, 9.806], [8.814, 4.104, 6.201], [8.344, 1.584, 5.887], [6.611, 7.559, 8.518], [1.002, 4.284, 5.806], [5.262, 9.753, 6.877], [1.362, 9.98, 6.685], [8.335, 0.04, 6.409], [10.143, 5.045, 6.3], [7.997, 4.417, 16.017], [5.351, 8.254, 6.254], [3.389, 4.403, 16.64], [0.621, 4.993, 10.41], [2.798, 0.661, 8.513], [9.608, 5.284, 12.611], [7.572, 7.252, 14.866], [5.12, 0.582, 16.879], [9.176, 7.733, 6.098], [5.084, 4.227, 7.039], [10.095, 8.07, 7.395], [2.203, 3.553, 6.631], [0.196, 9.522, 7.75], [6.27, 3.27, 6.471], [4.989, 9.603, 8.464], [3.959, 1.481, 16.118], [9.394, 0.018, 7.664], [9.236, 1.103, 10.47], [4.954, 4.306, 10.178], [2.123, 1.965, 6.326], [3.098, 5.605, 12.095], [10.076, 0.357, 12.766], [4.248, 3.034, 16.553], [6.756, 10.362, 6.748], [8.835, 9.25, 5.48], [2.687, 7.137, 11.711], [7.466, 7.467, 13.25], [10.26, 2.956, 9.122], [2.582, 0.539, 6.914], [6.294, 7.138, 6.971], [3.012, 9.632, 10.804], [7.734, 7.048, 6.29], [1.985, 4.127, 15.865], [7.989, 3.239, 10.799], [6.644, 2.708, 11.586], [6.638, 3.582, 12.984], [1.693, 4.943, 12.744], [1.368, 1.066, 10.75], [10.331, 5.324, 7.902], [5.292, 2.796, 10.75], [3.514, 4.753, 10.794], [8.821, 2.435, 9.618], [4.205, 5.613, 13.251], [3.7, 4.014, 6.223], [5.877, 8.648, 9.478], [7.065, 2.003, 18.769], [1.785, 7.074, 22.824], [5.282, 0.392, 24.352], [0.034, 0.705, 22.526], [5.281, 3.199, 24.29], [-0.017, 4.849, 18.698], [8.785, 1.824, 22.819], [5.314, 0.759, 18.935], [3.413, 7.36, 18.609], [1.782, 0.392, 24.347], [3.571, 3.501, 20.166], [4.426, 1.462, 14.564], [5.286, 8.452, 24.298], [5.286, 7.076, 22.829], [5.27, 7.335, 20.62], [1.836, 9.882, 20.65], [3.535, 9.74, 23.924], [1.782, 7.333, 20.644], [0.036, 9.742, 23.922], [1.834, 4.591, 20.433], [3.534, 0.706, 22.532], [8.785, 5.639, 24.349], [5.28, 5.638, 24.352], [7.038, 8.484, 22.347], [1.878, 0.77, 19.192], [0.034, 5.958, 22.53], [8.818, 0.797, 18.886], [7.258, 0.191, 14.567], [1.783, 5.638, 24.345], [3.534, 5.959, 22.529], [1.781, 3.199, 24.285], [7.034, 5.96, 22.537], [3.428, 9.973, 18.661], [3.528, 3.228, 22.335], [0.032, 4.488, 23.914], [0.36, 10.023, 18.571], [0.034, 8.479, 22.344], [8.571, 4.603, 20.281], [0.034, 3.474, 20.194], [3.53, 4.488, 23.916], [5.283, 1.824, 22.823], [8.873, 2.087, 20.623], [7.095, 7.284, 18.653], [7.036, 9.742, 23.928], [5.301, 2.1, 20.708], [1.783, 1.824, 22.816], [7.026, 8.614, 20.186], [1.788, 8.45, 24.293], [8.783, 3.2, 24.288], [0.029, 3.23, 22.331], [6.333, 1.888, 14.276], [1.642, 6.072, 18.943], [0.075, 8.764, 20.262], [8.827, 9.835, 20.31], [7.032, 3.233, 22.337], [7.034, 0.709, 22.538], [8.786, 8.451, 24.301], [0.154, 2.111, 18.612], [5.321, 9.846, 20.371], [7.032, 4.489, 23.921], [6.992, 3.333, 20.255], [3.589, 8.62, 20.241], [8.716, 7.307, 20.708], [8.789, 0.393, 24.349], [8.806, 6.1, 18.96], [1.721, 2.116, 20.698], [5.39, 4.516, 19.774], [4.504, 8.68, 12.87], [1.369, 6.59, 16.992], [3.543, 8.482, 22.342], [7.58, 5.597, 14.904], [8.786, 7.078, 22.83], [7.078, 9.992, 18.513], [7.481, 9.681, 16.362], [7.449, 5.473, 12.351], [6.725, 1.263, 12.291], [7.674, 5.017, 17.504], [6.243, 7.878, 15.598], [7.966, 9.781, 12.304], [10.405, 7.387, 18.827], [4.345, 5.687, 16.318], [3.152, 4.65, 18.293], [5.244, 6.148, 18.342], [8.811, 8.0, 15.578], [3.569, 1.987, 18.894], [2.066, 8.773, 16.86], [4.411, 7.293, 14.446], [9.611, 4.21, 15.809], [0.756, 5.962, 14.953], [0.222, 2.201, 16.168], [9.03, 0.68, 16.883], [2.412, 7.804, 14.935]]}, "notes_on_the_results": {"known_limit": "Where our DFT code holds a lanthanide's 4f shell in the core, it uses pslibrary's PAW files with an added f projector. That projector was set by agreement with VASP, so a repeat in VASP isn't wholly independent. "}, "run_times": ["melt and quench of 2 cells with the learned potential PET-MAD, 64 runs (164 atoms): 2,121 to 5,505 s each on 4 vCPUs (AMD EPYC, Intel Xeon).", "r²SCAN relaxation in our DFT code, 128 runs (164 atoms): 119 to 1,366 s each on 16 vCPUs (AMD EPYC, Intel Xeon).", "HSE06 single point in our DFT code, 4 runs (164 atoms): 464 to 1,400 s each on 16 vCPUs (AMD EPYC, Intel Xeon)."]}